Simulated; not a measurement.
{"material": "α-In₂Se₃ (fourfold side up) on α-In₂Se₃ (fourfold side down), antiparallel, in a vertical field", "series": ["α-In₂Se₃ (fourfold side up) on α-In₂Se₃ (fourfold side down), antiparallel: the vertical field changes"], "method": "Plane-wave PAW DFT in VASP, for free-standing layers, in r²SCAN+rVV10, rev-vdW-DF2 and LDA at 380 eV and 9×9 k-points. Each method's structures were relaxed with no field or carriers, and their atoms are held, so only the electrons respond. A uniform field is applied across the layers, with a dipole correction. The stated field is the one in the vacuum, which is D/ε₀, and is positive upward. HSE06 gives single points on the r²SCAN+rVV10 structures, at 350 eV and 6×6 k-points. Levels are generalised Kohn–Sham ones, on the mesh and the lines of symmetry, or for HSE06 on its mesh and at the main method's edges and valleys. There is no spin or spin–orbit coupling. Each layer's type of structure is assumed, and it may never have been made in that form. The FFT grids are set by hand, so that compared runs share them, and VASP warns wherever one is under its accurate size.", "definitions": "A stacking's letters are its planes' sites from the bottom, with capitals for the anions and a space between layers. Two layers are parallel if the sites run the same way from the first plane of each to its second. In the eclipsed stacking the facing anions lie over each other, and the hollow ones are a third and two thirds of the cell's long diagonal from it. The bridge lies midway between the hollows. The second hollow is the first's mirror image, and so has these gaps and energies, and the opposite steps, at the opposite fields. The potential's step is the electrostatic potential in the vacuum above less that below, and so is positive where the dipole points up. Here the applied field's own drop is taken out, so the step has the layers' own dipole and the induced one. The screened thickness is the step's slope against the field, which for a uniform slab is its thickness times 1 − 1/ε. A gap is null where it wasn't calculated, or where the vacuum's own levels come near the conduction edge. Each list runs over the stated points.", "known_errors": ["The response to a field wasn't checked against measurements. With no field, r²SCAN+rVV10's steps are 10% off measured ones in bilayers and 20% in thicker stacks, for BN and dichalcogenides. It puts MoS₂'s above those of WS₂, MoSe₂ and WSe₂, where the one study of all four puts it lowest.", "With the atoms held, the lattice's own response is missing.", "Band edges and gaps weren't checked against measurements. These methods' gaps, HSE06's included, are usually under a free layer's quasiparticle gap."], "fields_V_per_nm": [-2, -1, -0.4, 0, 0.4, 1, 2], "first hollow (AbBcA BaCcB)": {"potential's_step_mV": {"r²SCAN+rVV10": [-3368.7, -1675.3, -659.6, 17.4, 694.4, 1709.9, 3403.8], "LDA": [-3396.6, -1677.6, -646.5, 40.9, 728.2, 1759.2, 3478.0], "HSE06": [-3341.0, null, null, 13.2, null, null, 3367.6]}, "screened_thickness_A": {"r²SCAN+rVV10": 16.93, "LDA": 17.19, "HSE06": 16.77}, "gap_eV": {"r²SCAN+rVV10": [0.888, 0.977, 1.011, 1.02, 1.017, 0.991, 0.907], "LDA": [0.441, 0.479, 0.488, 0.491, 0.491, 0.485, 0.464], "HSE06": [1.222, null, null, 1.369, null, null, 1.236]}}, "energies_meV_per_cell": {"the bridge over the first hollow (AbBcA BaCcB)": {"r²SCAN+rVV10": [21.57, 21.76, 21.85, 21.91, 21.96, 22.03, 22.12], "LDA": [24.32, 24.73, 24.94, 25.07, 25.19, 25.35, 25.56]}}, "r²SCAN+rVV10_structure_of_the_first_hollow": {"cell_A": [[3.4881, -2.0138, 0.0], [3.4881, 2.0138, 0.0], [0.0, 0.0, 31.0]], "fractional_positions": {"Se": "0.0000 0.0000 0.2326; 0.3333 0.3333 0.3537; 0.0000 0.0000 0.4504; 0.3333 0.3333 0.5496; 0.6667 0.6667 0.6463; 0.3333 0.3333 0.7674", "In": "0.3333 0.3333 0.2727; 0.6667 0.6667 0.4081; 0.0000 0.0000 0.5920; 0.6667 0.6667 0.7273"}}, "run_times": ["r²SCAN+rVV10 relaxation in VASP, 2 runs (5 atoms): 115 to 255 s each on 8 vCPUs (AMD EPYC, Intel Xeon).", "r²SCAN+rVV10 relaxation in VASP, 2 runs (10 atoms): 491 to 659 s each on 16 vCPUs (Intel Xeon).", "r²SCAN+rVV10 single point and bands in a field in VASP, 6 runs (10 atoms): 367 to 647 s each on 16 vCPUs (AMD EPYC, Intel Xeon).", "r²SCAN+rVV10 single point and bands in VASP (10 atoms): 226 s on 16 vCPUs (AMD EPYC).", "r²SCAN+rVV10 single point and bands in a field in VASP, 6 runs (10 atoms): 301 to 840 s each on 32 vCPUs (AMD EPYC, Intel Xeon).", "r²SCAN+rVV10 single point and bands in VASP (10 atoms): 345 s on 32 vCPUs (AMD EPYC).", "rev-vdW-DF2 relaxation in VASP, 2 runs (5 to 10 atoms): 220 to 255 s each on 8 vCPUs (AMD EPYC).", "rev-vdW-DF2 relaxation in VASP (10 atoms): 396 s on 16 vCPUs (Intel Xeon).", "rev-vdW-DF2 single point and bands in a field in VASP, 12 runs (10 atoms): 136 to 249 s each on 16 vCPUs (AMD EPYC, Intel Xeon).", "rev-vdW-DF2 single point and bands in VASP, 2 runs (10 atoms): 195 to 196 s each on 16 vCPUs (AMD EPYC).", "LDA relaxation in VASP, 2 runs (5 to 10 atoms): 68 to 304 s each on 8 vCPUs (AMD EPYC).", "LDA relaxation in VASP (10 atoms): 322 s on 16 vCPUs (AMD EPYC).", "LDA single point and bands in a field in VASP, 12 runs (10 atoms): 101 to 347 s each on 16 vCPUs (AMD EPYC, Intel Xeon).", "LDA single point and bands in VASP, 2 runs (10 atoms): 92 to 127 s each on 16 vCPUs (AMD EPYC, Intel Xeon).", "HSE06-D3(BJ) single point in VASP, 3 runs (10 atoms): 1,150 to 1,540 s each on 32 vCPUs (AMD EPYC)."]}